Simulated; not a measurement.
{"formula": "V2O3F3", "space_group": "P1", "property": "surface energy and band edges", "of": {"face": "(0 1 2)", "terminations": ["F (out of OF), with OF (out of VOF) at 0.73 Å, V at 0.98 Å, O (out of OF) at 1.23 Å, half a plane of F at 1.57 Å and O at 1.94 Å beneath it as cut", "half a plane of F, with F (out of OF) at 0.35 Å, V (out of VOF) at 0.91 Å, F at 1.16 Å, F at 1.27 Å, O (out of OF) at 1.60 Å and V2O at 2.04 Å beneath it as cut"]}, "method": {"name": "r²SCAN+U (U = 1 eV on V) on a slab", "program": "dft"}, "notes": ["The cut isn't flat, but goes round some atoms.", "The cut breaks 7.4 V–F (1.94 to 2.10 Å) and 4.9 V–O (1.90 to 2.14 Å) bonds per nm², for the two new faces together.", "The slab's two sides differ, so its energy and stress are their means, and any pair of numbers is in the order of the terminations.", "With a U, the d or f electrons at a face may have several states, and no other was sought.", "The slab is bare and stoichiometric. A learned potential (PET-OMat) chose its cut.", "The remaining notes are on the crystal's structure and ground state.", "r²SCAN+U can choose the wrong magnetic order, or give one to a crystal that really has none.", "A U can give moments to a compound with one d electron that really has none, as it does the metal SrVO₃, and VO₂, whose ions really pair."], "caution": "Some of these results are doubtful; see the notes after them.", "structure": {"cell": {"a": 5.115, "b": 5.159, "c": 12.969, "alpha": 90.03, "beta": 90.36, "gamma": 119.58}, "sites": [["V", "1a", 0, 0, 0], ["V", "1a", 0.0187, 0.002, 0.4947], ["V", "1a", 0.3248, 0.6355, 0.8377], ["V", "1a", 0.3983, 0.6667, 0.3248], ["V", "1a", 0.7056, 0.3033, 0.655], ["V", "1a", 0.7373, 0.3437, 0.172], ["O", "1a", 0.0195, 0.4374, 0.2545], ["O", "1a", 0.0618, 0.5898, 0.7571], ["O", "1a", 0.1563, 0.3508, 0.9184], ["O", "1a", 0.3949, 0.1112, 0.5905], ["O", "1a", 0.5962, 0.5869, 0.246], ["O", "1a", 0.7295, 0.9159, 0.4186], ["O", "1a", 0.7409, 0.7885, 0.9186], ["O", "1a", 0.8172, 0.0989, 0.0829], ["O", "1a", 0.9518, 0.2473, 0.5897], ["F", "1a", 0.1527, 0.758, 0.4256], ["F", "1a", 0.3123, 0.9247, 0.9209], ["F", "1a", 0.311, 0.3419, 0.4198], ["F", "1a", 0.4012, 0.2574, 0.0816], ["F", "1a", 0.4422, 0.0114, 0.2521], ["F", "1a", 0.4932, 0.4619, 0.7548], ["F", "1a", 0.6331, 0.03, 0.7586], ["F", "1a", 0.8069, 0.6765, 0.5922], ["F", "1a", 0.985, 0.6836, 0.0815]], "relaxed_in": "r²SCAN+U (U = 1 eV on V)", "starting_structure": "a calculated one from the Materials Project", "slab": {"atoms": 240, "thickness_A": 18.4, "surface_cell": {"a": 5.11, "b": 31.6, "gamma": 89.6}}}, "values": {"mean_surface_energy_J_per_m2": null, "ionisation_energy_eV": null, "electron_affinity_eV": null}, "ground_state": {"method": "r²SCAN+U", "program": "dft", "energy_above_hull_meV_per_atom": 11, "magnetic_order": "antiferromagnetic"}, "notes_on_the_results": {"notes": ["Those differ slightly, which adds to the error of any difference between the runs, and can by itself fail a check.", "As cut, the slab has an electric field inside, from a polar cut or from charge that passes between its sides, and it wasn't relaxed. Another termination of this face needn't have one. Such a field tilts a slab's levels, and makes its energy depend on its thickness. So its figures are unreliable, and none is given as a value.", "The remaining notes are on the crystal's structure and ground state.", "Another structure of this formula, one built by analogy in space group P-1, is large and not calculated here, and lies about 6 meV per atom below the crystal by learned potentials' estimate. The estimate rests on a structure that a learned potential relaxed, and DFT didn't."], "on_the_method": {"known_error": "None applies, since it gives no value."}}, "run_times": {"this_property": ["The learned potential PET-OMat, first guess at the structure, which DFT may not use (48 atoms): 12 s on 4 vCPUs (Intel Xeon).", "The learned potential PET-OMat, screening and relaxations of candidate slabs, 8 runs: from 8 s (at most 96 atoms) to 27 min (at most 200 atoms, 13 faces) on 16 vCPUs (AMD EPYC), summing to 60 min.", "r²SCAN+U single point, 11 runs (spin-polarised): from 22 s (48 atoms, 24 k-points) to 11 min (48 atoms, 396 k-points) on 16 vCPUs, summing to 48 min.", "r²SCAN+U single point, 2 runs (spin-polarised, cell with vacuum): 18 min (96 atoms, 77 k-points) and 91 min (240 atoms, 22 k-points) on 32 vCPUs.", "r²SCAN+U single point, with its SCF unconverged, 4 runs (spin-polarised, cell with vacuum): from 70 min (240 atoms, 4 k-points) to 4.6 h (96 atoms, 77 k-points) on 32 vCPUs, summing to 10 h.", "r²SCAN+U single point, out of memory, 4 runs (spin-polarised, cell with vacuum): from 24 s (96 atoms, 77 k-points) to 50 s (240 atoms, 4 k-points) on 32 vCPUs (Intel Xeon), summing to 2.5 min.", "r²SCAN+U single point, 6 runs (spin-polarised, cell with vacuum): from 37 min (144 atoms, 8 k-points) to 3.6 h (144 atoms, 44 k-points) on 32 vCPUs, summing to 11 h.", "r²SCAN+U single point with band energies (48 atoms, 16 k-points, bands at 1 k-point, spin-polarised): 18 s on 16 vCPUs (AMD EPYC).", "HSE06 single point with band energies (48 atoms, 16 k-points, bands at 2 k-points, spin-polarised): 1.7 min on 32 vCPUs (AMD EPYC).", "Together these used 750 vCPU-hours.", "These runs were for 7 cuts of its faces together."]}}